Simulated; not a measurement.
{"formula": "ScPdPtCu", "space_group": "F-43m", "property": "Bader charges", "method": {"name": "r²SCAN, with Bader's analysis of the density", "program": "our DFT code", "known_error": "In our tests on over 100 crystals, our DFT code's and VASP's mean charges of an element differed by 0.01 e in the median, and by about 0.3 e at most, in perchlorates, where our DFT code's match a calculation with all the electrons."}, "notes": ["A Bader charge is not an oxidation state: in a salt it's usually smaller, and in an alloy it also counts how the atoms share the space.", "Our own script averages the atoms' charges, and gives any maximum of the density on a bond between two like atoms of a non-metal or metalloid to those atoms.", "Electrons between the atoms, as in an electride, count as an atom's unless the density has a maximum there.", "The values leave out spin–orbit coupling."], "values": {"mean_charges_e": {"Sc": 1.67, "Pd": -0.6, "Pt": -1.19, "Cu": 0.12}, "mean_basin_volumes_Å3": {"Sc": 9.5, "Pd": 18.0, "Pt": 21.6, "Cu": 12.2}}, "structure": {"cell": {"a": 6.257}, "sites": [["Sc", "4a", 0, 0, 0], ["Pd", "4c", 0.25, 0.25, 0.25], ["Pt", "4d", 0.75, 0.75, 0.75], ["Cu", "4b", 0.5, 0.5, 0.5]], "relaxed_in": "r²SCAN", "starting_structure": "a calculated one from the Alexandria database"}, "ground_state": {"method": "r²SCAN", "program": "our DFT code", "energy_above_hull_meV_per_atom": 85, "magnetic_order": "none"}, "run_times": {"this_property": ["Our DFT code, r²SCAN single point with Bader charges (4 atoms, 15×15×15 k-mesh): 27 s on 4 vCPUs (Intel Xeon)."]}}